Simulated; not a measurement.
{"material": "amorphous La₀.₉Si₀.₁O₁.₅₅ on GaN", "family": "amorphous insulators on GaN and silicon carbide", "design": {"channel": "GaN", "host": "La", "guest": "Si", "share": 0.1, "nitrogen": 0}, "what": "one periodic stack of amorphous La₀.₉Si₀.₁O₁.₅₅ and GaN(0001), with two interfaces", "formula": "Ga120La34H18N120O68Si4", "method": "Quenched from the melt with the learned potential PET-MAD, and partly relaxed in r²SCAN with the channel's inner planes held. The barriers use this stack's line-up, HSE06 edges for the channel, and dielectric-dependent PBE0 edges for the vibrating glass. The channel is two mirrored halves, whose backs are capped with hydrogen and face each other across a gap.", "check_against_measurements": {"summary": "Barriers for holes were compared with 18 photoemission values from three groups, mostly of simple oxides on GaN. A change of insulator within one group's values was 0.63 eV off, against 1.03 eV for predicting no change, but among the metal oxides alone it was hardly better than predicting no change. Barriers for electrons failed the same check (1.6 eV off, no better than no change), and oxynitrides, the interface's own dipole and the other properties are unchecked.", "properties": {"barrier for holes": {"bar": "missed, with an error in a change of 0.63 eV, where 0.5 was allowed and predicting no change gives 1.03", "least_change_taken_as_resolved": "0.65 eV"}}, "failed": {"barrier for electrons": "an error in a change of 1.63 eV, against a bar of 0.50 and 1.60 for predicting no change"}}, "known_limit": "Against 12 measured cases on GaN and SiC, ten of this method's conduction edges were within about 0.8 eV, as often high as low. MgO's was about 3 eV too low, and that of an oxide of Al and Ti 1.5 eV too high. So a change in the barrier for electrons between insulators was no better than predicting none.", "caveats": ["By our own rule, a cell is partly crystallised if its cations' strongest Bragg peak is over half a perfect crystal's. Glassy ones have 0.15 to 0.4 of it, and some lie between.", "The hybrid's gaps of these glasses can miss those of real films by about 2 eV either way. Silica's is 9.9 eV against a measured 8.9 (Afanas'ev and Stesmans, 2000), and MgO's barriers on GaN are 2.3 eV for holes and 0.1 for electrons, against a measured 1.2 and 2.8 (Supardan and colleagues, 2019)."], "against_photoemission": "This very pair wasn't compared. In the check's La₂O₃ on GaN, the barrier for holes is 0.97 eV below one group's measured value. This design may miss by another amount.", "quench_ps": 13.8, "partly_crystallised": false, "strongest_bragg_peak_of_the_cations": 0.265, "barriers_ev": {"electrons": 1.691, "holes": 0.597}, "r2scan_gap_at_one_k_point_ev": 1.752, "largest_force_left_ev_angstrom": 0.09, "structure_from_learned_potential": {"lattice_angstrom": [[9.567, 5.524, 0.0], [-9.567, 5.524, 0.0], [0.0, 0.0, 47.089]], "sites_fractional": [["Ga", 0.0006, 0.4958, 0.5953], ["Ga", 0.1653, 0.8283, 0.5963], ["Ga", 0.9936, 0.9923, 0.5968], ["Ga", 0.1751, 0.327, 0.5946], ["Ga", 0.321, 0.6535, 0.5947], ["Ga", 0.3295, 0.158, 0.5974], ["Ga", 0.5028, 0.4974, 0.5962], ["Ga", 0.6646, 0.8315, 0.5969], ["Ga", 0.5, 0.9989, 0.5999], ["Ga", 0.6635, 0.3317, 0.5833], ["Ga", 0.8364, 0.6614, 0.5967], ["Ga", 0.8417, 0.1663, 0.5976], ["N", 0.1608, 0.6624, 0.5809], ["N", 0.3357, 0.9957, 0.5833], ["N", 0.1636, 0.1548, 0.582], ["N", 0.3384, 0.4968, 0.5813], ["N", 0.4943, 0.8289, 0.5842], ["N", 0.4932, 0.3267, 0.5813], ["N", 0.6697, 0.6657, 0.5832], ["N", 0.8299, 0.9979, 0.5827], ["N", 0.6698, 0.1645, 0.5836], ["N", 0.834, 0.4969, 0.5805], ["N", 0.9983, 0.8289, 0.5825], ["N", 0.0055, 0.3298, 0.5825], ["Ga", 0.1663, 0.667, 0.5402], ["Ga", 0.3338, 0.9993, 0.5416], ["Ga", 0.1658, 0.1643, 0.5408], ["Ga", 0.3339, 0.4999, 0.5403], ["Ga", 0.4991, 0.8327, 0.5419], ["Ga", 0.4948, 0.3325, 0.5393], ["Ga", 0.6674, 0.6671, 0.5414], ["Ga", 0.8334, 0.9994, 0.5411], ["Ga", 0.6669, 0.1616, 0.5401], ["Ga", 0.8372, 0.5037, 0.539], ["Ga", 0.0003, 0.8335, 0.5411], ["Ga", 0.0009, 0.3327, 0.541], ["N", 0.0, 0.5, 0.5271], ["N", 0.1667, 0.8333, 0.5271], ["N", 0.0, 0.0, 0.5271], ["N", 0.1667, 0.3333, 0.5271], ["N", 0.3333, 0.6667, 0.5271], ["N", 0.3333, 0.1667, 0.5271], ["N", 0.5, 0.5, 0.5271], ["N", 0.6667, 0.8333, 0.5271], ["N", 0.5, 0.0, 0.5271], ["N", 0.6667, 0.3333, 0.5271], ["N", 0.8333, 0.6667, 0.5271], ["N", 0.8333, 0.1667, 0.5271], ["Ga", 0.0, 0.5, 0.4855], ["Ga", 0.1667, 0.8333, 0.4855], ["Ga", 0.0, 0.0, 0.4855], ["Ga", 0.1667, 0.3333, 0.4855], ["Ga", 0.3333, 0.6667, 0.4855], ["Ga", 0.3333, 0.1667, 0.4855], ["Ga", 0.5, 0.5, 0.4855], ["Ga", 0.6667, 0.8333, 0.4855], ["Ga", 0.5, 0.0, 0.4855], ["Ga", 0.6667, 0.3333, 0.4855], ["Ga", 0.8333, 0.6667, 0.4855], ["Ga", 0.8333, 0.1667, 0.4855], ["N", 0.1667, 0.6667, 0.4719], ["N", 0.3333, 1.0, 0.4719], ["N", 0.1667, 0.1667, 0.4719], ["N", 0.3333, 0.5, 0.4719], ["N", 0.5, 0.8333, 0.4719], ["N", 0.5, 0.3333, 0.4719], ["N", 0.6667, 0.6667, 0.4719], ["N", 0.8333, 1.0, 0.4719], ["N", 0.6667, 0.1667, 0.4719], ["N", 0.8333, 0.5, 0.4719], ["N", 0.0, 0.8333, 0.4719], ["N", 1.0, 0.3333, 0.4719], ["Ga", 0.1667, 0.6667, 0.4304], ["Ga", 0.3333, 1.0, 0.4304], ["Ga", 0.1667, 0.1667, 0.4304], ["Ga", 0.3333, 0.5, 0.4304], ["Ga", 0.5, 0.8333, 0.4304], ["Ga", 0.5, 0.3333, 0.4304], ["Ga", 0.6667, 0.6667, 0.4304], ["Ga", 0.8333, 1.0, 0.4304], ["Ga", 0.6667, 0.1667, 0.4304], ["Ga", 0.8333, 0.5, 0.4304], ["Ga", 0.0, 0.8333, 0.4304], ["Ga", 1.0, 0.3333, 0.4304], ["N", 0.0, 0.5, 0.4168], ["N", 0.1667, 0.8333, 0.4168], ["N", 0.0, 0.0, 0.4168], ["N", 0.1667, 0.3333, 0.4168], ["N", 0.3333, 0.6667, 0.4168], ["N", 0.3333, 0.1667, 0.4168], ["N", 0.5, 0.5, 0.4168], ["N", 0.6667, 0.8333, 0.4168], ["N", 0.5, 0.0, 0.4168], ["N", 0.6667, 0.3333, 0.4168], ["N", 0.8333, 0.6667, 0.4168], ["N", 0.8333, 0.1667, 0.4168], ["Ga", 0.0, 0.5, 0.3752], ["Ga", 0.1667, 0.8333, 0.3752], ["Ga", 0.0, 0.0, 0.3752], ["Ga", 0.1667, 0.3333, 0.3752], ["Ga", 0.3333, 0.6667, 0.3752], ["Ga", 0.3333, 0.1667, 0.3752], ["Ga", 0.5, 0.5, 0.3752], ["Ga", 0.6667, 0.8333, 0.3752], ["Ga", 0.5, 0.0, 0.3752], ["Ga", 0.6667, 0.3333, 0.3752], ["Ga", 0.8333, 0.6667, 0.3752], ["Ga", 0.8333, 0.1667, 0.3752], ["N", 0.1667, 0.6667, 0.3616], ["N", 0.3333, 1.0, 0.3616], ["N", 0.1667, 0.1667, 0.3616], ["N", 0.3333, 0.5, 0.3616], ["N", 0.5, 0.8333, 0.3616], ["N", 0.5, 0.3333, 0.3616], ["N", 0.6667, 0.6667, 0.3616], ["N", 0.8333, 1.0, 0.3616], ["N", 0.6667, 0.1667, 0.3616], ["N", 0.8333, 0.5, 0.3616], ["N", 0.0, 0.8333, 0.3616], ["N", 1.0, 0.3333, 0.3616], ["H", 0.3333, 1.0, 0.34], ["H", 0.1667, 0.1667, 0.34], ["H", 0.3333, 0.5, 0.34], ["H", 0.5, 0.8333, 0.34], ["H", 0.6667, 0.6667, 0.34], ["H", 0.6667, 0.1667, 0.34], ["H", 0.8333, 0.5, 0.34], ["H", 0.0, 0.8333, 0.34], ["H", 1.0, 0.3333, 0.34], ["Ga", 0.9986, 0.5027, 0.999], ["Ga", 0.1708, 0.8334, 0.0002], ["Ga", 0.9986, 0.997, 0.9973], ["Ga", 0.1656, 0.3376, 0.9987], ["Ga", 0.3354, 0.6753, 0.9996], ["Ga", 0.3334, 0.1714, 0.999], ["Ga", 0.4976, 0.5007, 0.0086], ["Ga", 0.6703, 0.8354, 0.9978], ["Ga", 0.5043, 0.0087, 0.9975], ["Ga", 0.6641, 0.345, 0.9997], ["Ga", 0.8323, 0.6675, 0.0115], ["Ga", 0.8347, 0.1663, 0.9999], ["N", 0.1656, 0.6658, 0.0141], ["N", 0.3348, 0.0039, 0.0129], ["N", 0.1633, 0.1679, 0.0121], ["N", 0.3324, 0.5045, 0.0134], ["N", 0.5054, 0.8403, 0.0126], ["N", 0.4973, 0.3346, 0.0153], ["N", 0.6646, 0.6681, 0.0152], ["N", 0.8347, 0.9985, 0.0131], ["N", 0.6696, 0.1768, 0.0124], ["N", 0.8341, 0.5012, 0.0154], ["N", 0.0017, 0.8349, 0.014], ["N", 0.9999, 0.3371, 0.0131], ["Ga", 0.1662, 0.6663, 0.0551], ["Ga", 0.3347, 0.0008, 0.0545], ["Ga", 0.1661, 0.1669, 0.0541], ["Ga", 0.3301, 0.5003, 0.0559], ["Ga", 0.501, 0.8351, 0.0542], ["Ga", 0.4996, 0.3309, 0.0566], ["Ga", 0.6653, 0.6688, 0.0576], ["Ga", 0.834, 1.0, 0.0545], ["Ga", 0.6669, 0.1671, 0.0543], ["Ga", 0.8338, 0.4966, 0.0568], ["Ga", 0.0043, 0.8377, 0.0563], ["Ga", 0.9998, 0.3335, 0.0547], ["N", 0.0, 0.5, 0.0687], ["N", 0.1667, 0.8333, 0.0687], ["N", 0.0, 0.0, 0.0687], ["N", 0.1667, 0.3333, 0.0687], ["N", 0.3333, 0.6667, 0.0687], ["N", 0.3333, 0.1667, 0.0687], ["N", 0.5, 0.5, 0.0687], ["N", 0.6667, 0.8333, 0.0687], ["N", 0.5, 0.0, 0.0687], ["N", 0.6667, 0.3333, 0.0687], ["N", 0.8333, 0.6667, 0.0687], ["N", 0.8333, 0.1667, 0.0687], ["Ga", 0.0, 0.5, 0.1103], ["Ga", 0.1667, 0.8333, 0.1103], ["Ga", 0.0, 0.0, 0.1103], ["Ga", 0.1667, 0.3333, 0.1103], ["Ga", 0.3333, 0.6667, 0.1103], ["Ga", 0.3333, 0.1667, 0.1103], ["Ga", 0.5, 0.5, 0.1103], ["Ga", 0.6667, 0.8333, 0.1103], ["Ga", 0.5, 0.0, 0.1103], ["Ga", 0.6667, 0.3333, 0.1103], ["Ga", 0.8333, 0.6667, 0.1103], ["Ga", 0.8333, 0.1667, 0.1103], ["N", 0.1667, 0.6667, 0.1239], ["N", 0.3333, 1.0, 0.1239], ["N", 0.1667, 0.1667, 0.1239], ["N", 0.3333, 0.5, 0.1239], ["N", 0.5, 0.8333, 0.1239], ["N", 0.5, 0.3333, 0.1239], ["N", 0.6667, 0.6667, 0.1239], ["N", 0.8333, 1.0, 0.1239], ["N", 0.6667, 0.1667, 0.1239], ["N", 0.8333, 0.5, 0.1239], ["N", 0.0, 0.8333, 0.1239], ["N", 1.0, 0.3333, 0.1239], ["Ga", 0.1667, 0.6667, 0.1655], ["Ga", 0.3333, 1.0, 0.1655], ["Ga", 0.1667, 0.1667, 0.1655], ["Ga", 0.3333, 0.5, 0.1655], ["Ga", 0.5, 0.8333, 0.1655], ["Ga", 0.5, 0.3333, 0.1655], ["Ga", 0.6667, 0.6667, 0.1655], ["Ga", 0.8333, 1.0, 0.1655], ["Ga", 0.6667, 0.1667, 0.1655], ["Ga", 0.8333, 0.5, 0.1655], ["Ga", 0.0, 0.8333, 0.1655], ["Ga", 1.0, 0.3333, 0.1655], ["N", 0.0, 0.5, 0.1791], ["N", 0.1667, 0.8333, 0.1791], ["N", 0.0, 0.0, 0.1791], ["N", 0.1667, 0.3333, 0.1791], ["N", 0.3333, 0.6667, 0.1791], ["N", 0.3333, 0.1667, 0.1791], ["N", 0.5, 0.5, 0.1791], ["N", 0.6667, 0.8333, 0.1791], ["N", 0.5, 0.0, 0.1791], ["N", 0.6667, 0.3333, 0.1791], ["N", 0.8333, 0.6667, 0.1791], ["N", 0.8333, 0.1667, 0.1791], ["Ga", 0.0, 0.5, 0.2206], ["Ga", 0.1667, 0.8333, 0.2206], ["Ga", 0.0, 0.0, 0.2206], ["Ga", 0.1667, 0.3333, 0.2206], ["Ga", 0.3333, 0.6667, 0.2206], ["Ga", 0.3333, 0.1667, 0.2206], ["Ga", 0.5, 0.5, 0.2206], ["Ga", 0.6667, 0.8333, 0.2206], ["Ga", 0.5, 0.0, 0.2206], ["Ga", 0.6667, 0.3333, 0.2206], ["Ga", 0.8333, 0.6667, 0.2206], ["Ga", 0.8333, 0.1667, 0.2206], ["N", 0.1667, 0.6667, 0.2342], ["N", 0.3333, 1.0, 0.2342], ["N", 0.1667, 0.1667, 0.2342], ["N", 0.3333, 0.5, 0.2342], ["N", 0.5, 0.8333, 0.2342], ["N", 0.5, 0.3333, 0.2342], ["N", 0.6667, 0.6667, 0.2342], ["N", 0.8333, 1.0, 0.2342], ["N", 0.6667, 0.1667, 0.2342], ["N", 0.8333, 0.5, 0.2342], ["N", 0.0, 0.8333, 0.2342], ["N", 1.0, 0.3333, 0.2342], ["H", 0.3333, 1.0, 0.2559], ["H", 0.1667, 0.1667, 0.2559], ["H", 0.3333, 0.5, 0.2559], ["H", 0.5, 0.8333, 0.2559], ["H", 0.6667, 0.6667, 0.2559], ["H", 0.6667, 0.1667, 0.2559], ["H", 0.8333, 0.5, 0.2559], ["H", 0.0, 0.8333, 0.2559], ["H", 1.0, 0.3333, 0.2559], ["O", 0.6247, 0.8086, 0.8869], ["La", 0.1347, 0.1659, 0.7311], ["O", 0.1543, 0.3779, 0.8521], ["O", 0.3031, 0.2457, 0.8083], ["O", 0.6564, 0.831, 0.6362], ["O", 0.3547, 0.2028, 0.9612], ["O", 0.6217, 0.1271, 0.8612], ["La", 0.4648, 0.1596, 0.7764], ["O", 0.8484, 0.1817, 0.638], ["O", 0.1542, 0.8213, 0.9617], ["O", 0.5291, 0.0209, 0.6393], ["O", 0.6366, 0.1743, 0.7439], ["O", 0.5106, 0.0171, 0.8096], ["O", 0.2669, 0.0687, 0.7098], ["La", 0.8413, 0.02, 0.6702], ["Si", 0.4898, 0.1001, 0.8822], ["Si", 0.1578, 0.108, 0.7981], ["La", 0.526, 0.8316, 0.9324], ["La", 0.3896, 0.3346, 0.6676], ["O", 0.6891, 0.5902, 0.8166], ["O", 0.1691, 0.3625, 0.9598], ["O", 0.3311, 0.6862, 0.9613], ["La", 0.7123, 0.4939, 0.8616], ["O", 0.5563, 0.2453, 0.9015], ["O", 0.9627, 0.5531, 0.742], ["La", 0.7511, 0.7903, 0.7322], ["O", 0.3776, 0.5682, 0.9135], ["Si", 0.0595, 0.4836, 0.7503], ["O", 0.3969, 0.627, 0.8142], ["O", 0.6695, 0.4024, 0.9626], ["O", 0.9729, 0.5135, 0.9602], ["O", 0.2136, 0.6137, 0.7607], ["O", 0.3446, 0.0654, 0.8666], ["O", 0.0004, 0.9678, 0.9585], ["La", 0.1297, 0.8009, 0.7568], ["La", 0.9204, 0.2605, 0.8632], ["O", 0.3763, 0.928, 0.7548], ["O", 0.7165, 0.9152, 0.7803], ["La", 0.8477, 0.8438, 0.8089], ["O", 0.1545, 0.8207, 0.6352], ["La", 0.0279, 0.1618, 0.9328], ["O", 0.0336, 0.1277, 0.7846], ["O", 0.7865, 0.1591, 0.8192], ["O", 0.27, 0.6143, 0.6323], ["La", 0.4748, 0.4791, 0.7893], ["La", 0.1451, 0.9902, 0.6634], ["O", 0.4512, 0.9703, 0.9033], ["La", 0.1368, 0.8209, 0.8547], ["La", 0.0164, 0.647, 0.6672], ["O", 0.0938, 0.7178, 0.8047], ["La", 0.2398, 0.2213, 0.8617], ["O", 0.8791, 0.0358, 0.7269], ["O", 0.841, 0.628, 0.635], ["O", 0.3364, 0.1527, 0.6363], ["O", 0.5186, 0.0284, 0.9589], ["La", 0.6972, 0.6727, 0.662], ["O", 0.973, 0.0922, 0.8833], ["O", 0.8413, 0.1577, 0.9611], ["La", 0.4426, 0.0187, 0.7073], ["O", 0.468, 0.4335, 0.8713], ["La", 0.1469, 0.5404, 0.8185], ["O", 0.852, 0.4131, 0.6836], ["O", 0.0925, 0.1742, 0.6831], ["La", 0.8295, 0.143, 0.7648], ["Si", 0.638, 0.1466, 0.8263], ["O", 0.2066, 0.3167, 0.6322], ["O", 0.0846, 0.3904, 0.7273], ["O", 0.3335, 0.5104, 0.679], ["O", 0.7494, 0.5953, 0.9077], ["O", 0.6076, 0.541, 0.7035], ["La", 0.2805, 0.0092, 0.9324], ["O", 0.9447, 0.326, 0.9107], ["O", 0.9039, 0.4682, 0.8426], ["O", 0.8901, 0.755, 0.7697], ["O", 0.2532, 0.2129, 0.9104], ["O", 0.2738, 0.7935, 0.6921], ["La", 0.1626, 0.5297, 0.9306], ["O", 0.9175, 0.7945, 0.6904], ["La", 0.1042, 0.3921, 0.66], ["La", 0.7044, 0.4058, 0.7197], ["O", 0.5323, 0.4813, 0.6344], ["O", 0.6742, 0.7974, 0.9603], ["O", 0.6219, 0.8286, 0.6949], ["O", 0.9794, 0.3944, 0.7792], ["O", 0.5338, 0.6663, 0.7581], ["La", 0.4249, 0.6288, 0.8659], ["O", 0.5573, 0.2492, 0.685], ["O", 0.6242, 0.4103, 0.767], ["O", 0.2042, 0.0373, 0.773], ["O", 0.9693, 0.47, 0.6333], ["O", 0.3339, 0.366, 0.747], ["La", 0.7353, 0.2641, 0.9382], ["O", 0.9643, 0.9729, 0.6357], ["O", 0.0607, 0.8284, 0.906], ["O", 0.0953, 0.0074, 0.8262], ["La", 0.8302, 0.5113, 0.7934], ["La", 0.4327, 0.7842, 0.6582], ["La", 0.9245, 0.6953, 0.9439], ["O", 0.6274, 0.2836, 0.8175], ["La", 0.8435, 0.8462, 0.8915], ["O", 0.8873, 0.7559, 0.8537], ["La", 0.3607, 0.5603, 0.7242], ["La", 0.4731, 0.8163, 0.7827], ["O", 0.2348, 0.6831, 0.8601], ["La", 0.7104, 0.288, 0.6476], ["La", 0.4638, 0.4013, 0.924]]}, "structure_after_r2scan": {"lattice_angstrom": [[9.567, 5.524, 0.0], [-9.567, 5.524, 0.0], [0.0, 0.0, 47.089]], "sites_fractional": [["Ga", 0.0042, 0.4988, 0.5949], ["Ga", 0.1674, 0.8333, 0.5967], ["Ga", 0.9903, 0.993, 0.5961], ["Ga", 0.1753, 0.3259, 0.5952], ["Ga", 0.3237, 0.6555, 0.5948], ["Ga", 0.3341, 0.1625, 0.5978], ["Ga", 0.505, 0.5002, 0.5972], ["Ga", 0.665, 0.8325, 0.5963], ["Ga", 0.4998, 0.9988, 0.5997], ["Ga", 0.6629, 0.3311, 0.5831], ["Ga", 0.8374, 0.6607, 0.5964], ["Ga", 0.8397, 0.1694, 0.5973], ["N", 0.1639, 0.6669, 0.5811], ["N", 0.3371, 0.9989, 0.5831], ["N", 0.1645, 0.1544, 0.5821], ["N", 0.3389, 0.4965, 0.5818], ["N", 0.495, 0.8294, 0.5835], ["N", 0.4953, 0.3308, 0.5811], ["N", 0.6716, 0.6669, 0.5829], ["N", 0.8289, 0.0008, 0.5821], ["N", 0.6683, 0.1643, 0.5829], ["N", 0.835, 0.4957, 0.5803], ["N", 0.9985, 0.8301, 0.5824], ["N", 0.007, 0.3314, 0.5823], ["Ga", 0.1668, 0.6678, 0.5405], ["Ga", 0.3339, 0.9997, 0.5419], ["Ga", 0.166, 0.1643, 0.5412], ["Ga", 0.3341, 0.4998, 0.5408], ["Ga", 0.499, 0.8328, 0.5419], ["Ga", 0.4946, 0.333, 0.5396], ["Ga", 0.6675, 0.6671, 0.5415], ["Ga", 0.8331, 0.9999, 0.541], ["Ga", 0.6667, 0.1613, 0.5403], ["Ga", 0.8372, 0.5035, 0.5391], ["Ga", 0.0005, 0.8336, 0.5413], ["Ga", 0.0012, 0.3328, 0.5412], ["N", 0.0, 0.5, 0.5271], ["N", 0.1667, 0.8333, 0.5271], ["N", 0.0, 0.0, 0.5271], ["N", 0.1667, 0.3333, 0.5271], ["N", 0.3333, 0.6667, 0.5271], ["N", 0.3333, 0.1667, 0.5271], ["N", 0.5, 0.5, 0.5271], ["N", 0.6667, 0.8333, 0.5271], ["N", 0.5, 0.0, 0.5271], ["N", 0.6667, 0.3333, 0.5271], ["N", 0.8333, 0.6667, 0.5271], ["N", 0.8333, 0.1667, 0.5271], ["Ga", 0.0, 0.5, 0.4855], ["Ga", 0.1667, 0.8333, 0.4855], ["Ga", 0.0, 0.0, 0.4855], ["Ga", 0.1667, 0.3333, 0.4855], ["Ga", 0.3333, 0.6667, 0.4855], ["Ga", 0.3333, 0.1667, 0.4855], ["Ga", 0.5, 0.5, 0.4855], ["Ga", 0.6667, 0.8333, 0.4855], ["Ga", 0.5, 0.0, 0.4855], ["Ga", 0.6667, 0.3333, 0.4855], ["Ga", 0.8333, 0.6667, 0.4855], ["Ga", 0.8333, 0.1667, 0.4855], ["N", 0.1667, 0.6667, 0.4719], ["N", 0.3333, 1.0, 0.4719], ["N", 0.1667, 0.1667, 0.4719], ["N", 0.3333, 0.5, 0.4719], ["N", 0.5, 0.8333, 0.4719], ["N", 0.5, 0.3333, 0.4719], ["N", 0.6667, 0.6667, 0.4719], ["N", 0.8333, 1.0, 0.4719], ["N", 0.6667, 0.1667, 0.4719], ["N", 0.8333, 0.5, 0.4719], ["N", 0.0, 0.8333, 0.4719], ["N", 1.0, 0.3333, 0.4719], ["Ga", 0.1667, 0.6667, 0.4304], ["Ga", 0.3333, 1.0, 0.4304], ["Ga", 0.1667, 0.1667, 0.4304], ["Ga", 0.3333, 0.5, 0.4304], ["Ga", 0.5, 0.8333, 0.4304], ["Ga", 0.5, 0.3333, 0.4304], ["Ga", 0.6667, 0.6667, 0.4304], ["Ga", 0.8333, 1.0, 0.4304], ["Ga", 0.6667, 0.1667, 0.4304], ["Ga", 0.8333, 0.5, 0.4304], ["Ga", 0.0, 0.8333, 0.4304], ["Ga", 1.0, 0.3333, 0.4304], ["N", 0.0, 0.5, 0.4168], ["N", 0.1667, 0.8333, 0.4168], ["N", 0.0, 0.0, 0.4168], ["N", 0.1667, 0.3333, 0.4168], ["N", 0.3333, 0.6667, 0.4168], ["N", 0.3333, 0.1667, 0.4168], ["N", 0.5, 0.5, 0.4168], ["N", 0.6667, 0.8333, 0.4168], ["N", 0.5, 0.0, 0.4168], ["N", 0.6667, 0.3333, 0.4168], ["N", 0.8333, 0.6667, 0.4168], ["N", 0.8333, 0.1667, 0.4168], ["Ga", 0.0, 0.5, 0.3752], ["Ga", 0.1667, 0.8333, 0.3752], ["Ga", 0.0, 0.0, 0.3752], ["Ga", 0.1667, 0.3333, 0.3752], ["Ga", 0.3333, 0.6667, 0.3752], ["Ga", 0.3333, 0.1667, 0.3752], ["Ga", 0.5, 0.5, 0.3752], ["Ga", 0.6667, 0.8333, 0.3752], ["Ga", 0.5, 0.0, 0.3752], ["Ga", 0.6667, 0.3333, 0.3752], ["Ga", 0.8333, 0.6667, 0.3752], ["Ga", 0.8333, 0.1667, 0.3752], ["N", 0.1667, 0.6667, 0.3616], ["N", 0.3333, 1.0, 0.3616], ["N", 0.1667, 0.1667, 0.3616], ["N", 0.3333, 0.5, 0.3616], ["N", 0.5, 0.8333, 0.3616], ["N", 0.5, 0.3333, 0.3616], ["N", 0.6667, 0.6667, 0.3616], ["N", 0.8333, 1.0, 0.3616], ["N", 0.6667, 0.1667, 0.3616], ["N", 0.8333, 0.5, 0.3616], ["N", 0.0, 0.8333, 0.3616], ["N", 1.0, 0.3333, 0.3616], ["H", 0.3333, 1.0, 0.34], ["H", 0.1667, 0.1667, 0.34], ["H", 0.3333, 0.5, 0.34], ["H", 0.5, 0.8333, 0.34], ["H", 0.6667, 0.6667, 0.34], ["H", 0.6667, 0.1667, 0.34], ["H", 0.8333, 0.5, 0.34], ["H", 0.0, 0.8333, 0.34], ["H", 1.0, 0.3333, 0.34], ["Ga", 0.9982, 0.5034, 0.999], ["Ga", 0.1702, 0.8334, 0.9999], ["Ga", 0.9986, 0.9986, 0.9973], ["Ga", 0.1656, 0.3391, 0.9982], ["Ga", 0.3348, 0.676, 0.9995], ["Ga", 0.333, 0.1727, 0.9992], ["Ga", 0.4987, 0.5013, 0.0075], ["Ga", 0.6701, 0.8366, 0.9972], ["Ga", 0.5034, 0.0097, 0.9974], ["Ga", 0.6638, 0.3463, 0.0001], ["Ga", 0.8323, 0.6674, 0.0113], ["Ga", 0.8333, 0.1668, 0.9995], ["N", 0.1653, 0.6665, 0.0142], ["N", 0.3339, 0.0044, 0.0129], ["N", 0.163, 0.1695, 0.0123], ["N", 0.3334, 0.5054, 0.0132], ["N", 0.5054, 0.8413, 0.0125], ["N", 0.4969, 0.3354, 0.0157], ["N", 0.6651, 0.6695, 0.015], ["N", 0.8341, 0.9994, 0.013], ["N", 0.6691, 0.1777, 0.0126], ["N", 0.8343, 0.5019, 0.0158], ["N", 0.0013, 0.8357, 0.0141], ["N", 0.9995, 0.3373, 0.0131], ["Ga", 0.1661, 0.6664, 0.0549], ["Ga", 0.3346, 0.0009, 0.0543], ["Ga", 0.1659, 0.1672, 0.0539], ["Ga", 0.3303, 0.5004, 0.0554], ["Ga", 0.5011, 0.8354, 0.0539], ["Ga", 0.4994, 0.3313, 0.0565], ["Ga", 0.6651, 0.6688, 0.0571], ["Ga", 0.8337, 0.0001, 0.0542], ["Ga", 0.6668, 0.1672, 0.0541], ["Ga", 0.8339, 0.4969, 0.0567], ["Ga", 0.0042, 0.8378, 0.0559], ["Ga", 0.9996, 0.3335, 0.0543], ["N", 0.0, 0.5, 0.0687], ["N", 0.1667, 0.8333, 0.0687], ["N", 0.0, 0.0, 0.0687], ["N", 0.1667, 0.3333, 0.0687], ["N", 0.3333, 0.6667, 0.0687], ["N", 0.3333, 0.1667, 0.0687], ["N", 0.5, 0.5, 0.0687], ["N", 0.6667, 0.8333, 0.0687], ["N", 0.5, 0.0, 0.0687], ["N", 0.6667, 0.3333, 0.0687], ["N", 0.8333, 0.6667, 0.0687], ["N", 0.8333, 0.1667, 0.0687], ["Ga", 0.0, 0.5, 0.1103], ["Ga", 0.1667, 0.8333, 0.1103], ["Ga", 0.0, 0.0, 0.1103], ["Ga", 0.1667, 0.3333, 0.1103], ["Ga", 0.3333, 0.6667, 0.1103], ["Ga", 0.3333, 0.1667, 0.1103], ["Ga", 0.5, 0.5, 0.1103], ["Ga", 0.6667, 0.8333, 0.1103], ["Ga", 0.5, 0.0, 0.1103], ["Ga", 0.6667, 0.3333, 0.1103], ["Ga", 0.8333, 0.6667, 0.1103], ["Ga", 0.8333, 0.1667, 0.1103], ["N", 0.1667, 0.6667, 0.1239], ["N", 0.3333, 1.0, 0.1239], ["N", 0.1667, 0.1667, 0.1239], ["N", 0.3333, 0.5, 0.1239], ["N", 0.5, 0.8333, 0.1239], ["N", 0.5, 0.3333, 0.1239], ["N", 0.6667, 0.6667, 0.1239], ["N", 0.8333, 1.0, 0.1239], ["N", 0.6667, 0.1667, 0.1239], ["N", 0.8333, 0.5, 0.1239], ["N", 0.0, 0.8333, 0.1239], ["N", 1.0, 0.3333, 0.1239], ["Ga", 0.1667, 0.6667, 0.1655], ["Ga", 0.3333, 1.0, 0.1655], ["Ga", 0.1667, 0.1667, 0.1655], ["Ga", 0.3333, 0.5, 0.1655], ["Ga", 0.5, 0.8333, 0.1655], ["Ga", 0.5, 0.3333, 0.1655], ["Ga", 0.6667, 0.6667, 0.1655], ["Ga", 0.8333, 1.0, 0.1655], ["Ga", 0.6667, 0.1667, 0.1655], ["Ga", 0.8333, 0.5, 0.1655], ["Ga", 0.0, 0.8333, 0.1655], ["Ga", 1.0, 0.3333, 0.1655], ["N", 0.0, 0.5, 0.1791], ["N", 0.1667, 0.8333, 0.1791], ["N", 0.0, 0.0, 0.1791], ["N", 0.1667, 0.3333, 0.1791], ["N", 0.3333, 0.6667, 0.1791], ["N", 0.3333, 0.1667, 0.1791], ["N", 0.5, 0.5, 0.1791], ["N", 0.6667, 0.8333, 0.1791], ["N", 0.5, 0.0, 0.1791], ["N", 0.6667, 0.3333, 0.1791], ["N", 0.8333, 0.6667, 0.1791], ["N", 0.8333, 0.1667, 0.1791], ["Ga", 0.0, 0.5, 0.2206], ["Ga", 0.1667, 0.8333, 0.2206], ["Ga", 0.0, 0.0, 0.2206], ["Ga", 0.1667, 0.3333, 0.2206], ["Ga", 0.3333, 0.6667, 0.2206], ["Ga", 0.3333, 0.1667, 0.2206], ["Ga", 0.5, 0.5, 0.2206], ["Ga", 0.6667, 0.8333, 0.2206], ["Ga", 0.5, 0.0, 0.2206], ["Ga", 0.6667, 0.3333, 0.2206], ["Ga", 0.8333, 0.6667, 0.2206], ["Ga", 0.8333, 0.1667, 0.2206], ["N", 0.1667, 0.6667, 0.2342], ["N", 0.3333, 1.0, 0.2342], ["N", 0.1667, 0.1667, 0.2342], ["N", 0.3333, 0.5, 0.2342], ["N", 0.5, 0.8333, 0.2342], ["N", 0.5, 0.3333, 0.2342], ["N", 0.6667, 0.6667, 0.2342], ["N", 0.8333, 1.0, 0.2342], ["N", 0.6667, 0.1667, 0.2342], ["N", 0.8333, 0.5, 0.2342], ["N", 0.0, 0.8333, 0.2342], ["N", 1.0, 0.3333, 0.2342], ["H", 0.3333, 1.0, 0.2559], ["H", 0.1667, 0.1667, 0.2559], ["H", 0.3333, 0.5, 0.2559], ["H", 0.5, 0.8333, 0.2559], ["H", 0.6667, 0.6667, 0.2559], ["H", 0.6667, 0.1667, 0.2559], ["H", 0.8333, 0.5, 0.2559], ["H", 0.0, 0.8333, 0.2559], ["H", 1.0, 0.3333, 0.2559], ["O", 0.6156, 0.8124, 0.8869], ["La", 0.1282, 0.1858, 0.7308], ["O", 0.1477, 0.3835, 0.8533], ["O", 0.2982, 0.257, 0.8079], ["O", 0.6553, 0.8295, 0.6351], ["O", 0.3529, 0.2077, 0.9617], ["O", 0.615, 0.1402, 0.8624], ["La", 0.4583, 0.169, 0.7772], ["O", 0.8443, 0.195, 0.6369], ["O", 0.1523, 0.8233, 0.9617], ["O", 0.5233, 0.0085, 0.6385], ["O", 0.6292, 0.1774, 0.7448], ["O", 0.5, 0.0261, 0.8111], ["O", 0.2823, 0.1129, 0.7052], ["La", 0.8264, 0.0311, 0.67], ["Si", 0.4813, 0.1048, 0.8834], ["Si", 0.1509, 0.1215, 0.7974], ["La", 0.5169, 0.8328, 0.9324], ["La", 0.4144, 0.3524, 0.6717], ["O", 0.6726, 0.5982, 0.818], ["O", 0.1671, 0.3665, 0.9597], ["O", 0.3257, 0.6894, 0.9616], ["La", 0.7045, 0.5013, 0.8628], ["O", 0.5442, 0.2461, 0.9035], ["O", 0.9485, 0.5641, 0.745], ["La", 0.7395, 0.8042, 0.7351], ["O", 0.3709, 0.5744, 0.9139], ["Si", 0.0396, 0.4896, 0.7541], ["O", 0.3843, 0.6347, 0.8144], ["O", 0.6681, 0.408, 0.9636], ["O", 0.9688, 0.5145, 0.9607], ["O", 0.1928, 0.6192, 0.7646], ["O", 0.3366, 0.0702, 0.8676], ["O", 0.9993, 0.9724, 0.9587], ["La", 0.1157, 0.8089, 0.7616], ["La", 0.9124, 0.2654, 0.864], ["O", 0.3629, 0.9357, 0.7553], ["O", 0.7063, 0.9165, 0.7812], ["La", 0.8361, 0.8515, 0.8118], ["O", 0.161, 0.8424, 0.6354], ["La", 0.024, 0.1662, 0.9327], ["O", 0.031, 0.1491, 0.7845], ["O", 0.7758, 0.1571, 0.8209], ["O", 0.2796, 0.6189, 0.6324], ["La", 0.4578, 0.4899, 0.787], ["La", 0.1434, 0.0253, 0.6605], ["O", 0.4433, 0.9723, 0.9035], ["La", 0.1278, 0.8257, 0.8567], ["La", 0.0415, 0.6728, 0.6686], ["O", 0.0861, 0.7296, 0.8082], ["La", 0.2315, 0.2253, 0.8618], ["O", 0.8678, 0.0428, 0.7285], ["O", 0.843, 0.6191, 0.6341], ["O", 0.354, 0.1705, 0.6362], ["O", 0.5161, 0.031, 0.959], ["La", 0.7228, 0.6909, 0.6616], ["O", 0.9666, 0.0954, 0.8835], ["O", 0.8328, 0.1553, 0.9609], ["La", 0.4336, 0.0297, 0.7073], ["O", 0.4582, 0.435, 0.8727], ["La", 0.1333, 0.5459, 0.8206], ["O", 0.8721, 0.439, 0.6839], ["O", 0.0618, 0.1751, 0.6832], ["La", 0.8226, 0.1506, 0.7671], ["Si", 0.6311, 0.1538, 0.8274], ["O", 0.1982, 0.3056, 0.6328], ["O", 0.0593, 0.3945, 0.7308], ["O", 0.3238, 0.5008, 0.6822], ["O", 0.7412, 0.5963, 0.9094], ["O", 0.6217, 0.5322, 0.6984], ["La", 0.2731, 0.0148, 0.9326], ["O", 0.9368, 0.3282, 0.9117], ["O", 0.8946, 0.4723, 0.8454], ["O", 0.8792, 0.7661, 0.772], ["O", 0.2439, 0.2145, 0.9109], ["O", 0.2839, 0.7834, 0.6949], ["La", 0.1554, 0.5344, 0.9304], ["O", 0.9463, 0.8104, 0.6875], ["La", 0.1047, 0.3946, 0.6597], ["La", 0.714, 0.409, 0.7205], ["O", 0.5416, 0.4931, 0.6351], ["O", 0.6695, 0.7974, 0.9597], ["O", 0.6292, 0.8324, 0.6938], ["O", 0.9561, 0.4007, 0.7825], ["O", 0.5136, 0.6812, 0.7555], ["La", 0.4145, 0.6297, 0.8659], ["O", 0.5775, 0.251, 0.6847], ["O", 0.6109, 0.4177, 0.7665], ["O", 0.1963, 0.0551, 0.771], ["O", 0.9853, 0.4849, 0.633], ["O", 0.3157, 0.3896, 0.7465], ["La", 0.728, 0.2668, 0.9386], ["O", 0.9489, 0.9733, 0.6346], ["O", 0.0531, 0.8309, 0.9072], ["O", 0.0888, 0.0168, 0.8249], ["La", 0.8104, 0.5177, 0.7948], ["La", 0.443, 0.789, 0.6583], ["La", 0.9185, 0.6976, 0.9444], ["O", 0.6262, 0.2922, 0.8174], ["La", 0.8328, 0.8505, 0.8937], ["O", 0.8772, 0.761, 0.8558], ["La", 0.3287, 0.5863, 0.7243], ["La", 0.4621, 0.8271, 0.7843], ["O", 0.2252, 0.6872, 0.8621], ["La", 0.7343, 0.333, 0.6473], ["La", 0.4555, 0.4072, 0.9242]]}, "definitions": "The barrier for holes is the channel's valence edge less the insulator's, and that for electrons is the insulator's conduction edge less the channel's. By our own rule, the glass's valence edge passes over one filled level for every 20 anions, which in oxides usually puts it 0.2 to 0.7 eV under the highest, and with nitrogen can put it further. Its conduction edge passes over up to as many empty levels that are spread over fewer than ten atoms.", "run_times": ["r²SCAN and HSE06 on the channel's crystal (4 atoms): 11 s on 16 vCPUs (Intel Xeon).", "melt, quench and vibrations of the glass with PET-MAD, 6 runs (97 atoms): 786 to 857 s each on 4 vCPUs (Intel Xeon).", "r²SCAN relaxation of the glass in the DFT code, 6 runs (97 atoms): 129 to 767 s each on 16 vCPUs (AMD EPYC, Intel Xeon).", "levels of the glass in the DFT code, once with HSE06 and twice with dielectric-dependent PBE0, 6 runs (97 atoms): 252 to 488 s each on 16 vCPUs (AMD EPYC, Intel Xeon).", "melt and quench of the insulator on the channel with PET-MAD, 10 runs (274 atoms): 619 to 1,466 s each on 16 vCPUs (AMD EPYC, Intel Xeon).", "r²SCAN relaxation of the stack in the DFT code, 10 runs (364 atoms): 584 to 950 s each on 16 vCPUs (AMD EPYC, Intel Xeon)."]}